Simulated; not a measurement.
{"formula": "La3P2S", "space_group": "Immm", "property": "relaxed structure and formation energy", "method": {"name": "r²SCAN+rVV10", "program": "dft", "known_error": "On compounds with a large volume per atom in our tests, it missed measured formation enthalpies by 0.06 eV per atom and volumes by 1.7% on average. Its competing phases and elements may have used any of our builds. Put on one zero, their energies agreed within 0.13 meV per atom in nine of ten, but about one magnetic run in fifty ended in another state."}, "notes": ["A learned potential took the relaxation's first steps, and DFT finished it. No distortion of lower symmetry was looked for, except any that an order of spins or orbitals brings, so the crystal may be unstable against one.", "The hull is built from a list of measured and predicted phases of these elements, in the same method. Most of those were relaxed by a learned potential and then loosely by DFT, which in a few left the potential's cell as it was.", "The states at the Fermi level are averaged over about 0.1 eV.", "A label such as La1 counts that element's sites, in the structure's order.", "The formation energy is relative to double hcp La, black P (measured enthalpies usually start from red P or else from white P, which lies higher) and orthorhombic S₈.", "Our list of phases has no other structure of this formula, so none was compared."], "values": {"formation_energy_eV_per_atom": -2.094, "energy_above_hull_meV_per_atom": 0, "cohesive_energy_eV_per_atom": 5.9, "band_gap_eV": 0.0, "states_at_fermi_level_per_eV_per_atom": 0.28, "unenhanced_sommerfeld_coefficient_mJ_per_K2_per_mol_of_atoms": 0.67, "density_g_per_cm3": 5.27, "volume_Å3_per_atom": 26.83, "magnetic_order": "none", "dimensions_of_bonding": 3, "is_polar": false, "nearest_neighbours_Å": {"La–P": 2.97, "La–S": 2.99}, "neighbours": {"La1": "4 P at 2.99 Å and 2 S at 2.99 Å [LaP₄S₂ octahedron]", "La2": "4 P (2 at 2.97 and 2 at 2.99 Å) and 2 S at 3.02 Å [LaP₄S₂ octahedron]", "P": "6 La (2 at 2.97 and 4 at 2.99 Å)", "S": "6 La (2 at 2.99 and 4 at 3.02 Å)"}, "lowest_mixture_of_other_formulas": [{"formula": "La4P3S", "space_group": "Cmmm", "share_of_atoms": 0.667, "formation_energy_eV_per_atom": -2.03, "structure_is_from": "Alexandria"}, {"formula": "La2PS", "space_group": "R-3m", "share_of_atoms": 0.333, "formation_energy_eV_per_atom": -2.199, "structure_is_by_analogy": true}], "energy_above_that_mixture_meV_per_atom": -7}, "structure": {"cell": {"a": 4.236, "b": 5.984, "c": 12.703}, "sites": [["La", "2a", 0, 0, 0], ["La", "4i", 0, 0, 0.3305], ["P", "4j", 0.5, 0, 0.1662], ["S", "2d", 0.5, 0, 0.5]], "relaxed_in": "r²SCAN+rVV10", "before_relaxation": {"source": "a calculated one from the Alexandria database", "space_group": "Immm", "cell": {"a": 4.241, "b": 5.995, "c": 12.702}, "sites": [["La", "2a", 0, 0, 0], ["La", "4i", 0, 0, 0.3306], ["P", "4j", 0.5, 0, 0.1663], ["S", "2d", 0.5, 0, 0.5]]}}, "notes_on_the_results": {"notes": ["Through its 4 P and 2 S, each La shares edges with 12 La, and corners with 6 La (La–P/S–La 178 to 180°).", "The relaxed crystal is itself among the listed phases, one from Alexandria.", "No lower state came from starting with parallel spins."]}, "run_times": {"relaxation_and_ground_state": ["The learned potential PET-MAD, first guess at the structure, which DFT may not use (6 atoms): 12 s on 4 vCPUs (AMD EPYC).", "r²SCAN+rVV10 single point, 5 runs (6 atoms): from 9 s (64 k-points, spin-polarised) to 16 s (540 k-points) on 4 vCPUs (AMD EPYC), summing to 55 s.", "r²SCAN+rVV10 relaxation (6 atoms, 243 k-points, 4 steps): 8 s on 16 vCPUs (AMD EPYC).", "r²SCAN+rVV10 single point with band energies (6 atoms, 243 k-points, bands at 235 k-points): 9 s on 16 vCPUs (AMD EPYC).", "Together these used 9.0 vCPU-minutes."]}}